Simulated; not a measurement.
{"formula": "CaCr3(BO3)4", "space_group": "R32", "property": "band gap", "method": {"name": "HSE06, without phonons or spin–orbit coupling", "program": "The DFT code, with its own PAW data", "known_error": "In our tests on 44 magnetic insulators of 3d metals, HSE06 missed the measured gap, mostly an edge of absorption, by 0.7 eV on average, and was usually too wide."}, "notes": ["HSE06 can hold up moments and open a false gap in a compound that is really a metal, as many with one d electron or a mixed valence are.", "The remaining notes are on the crystal's structure and ground state.", "r²SCAN+U can choose the wrong magnetic order, or give one to a crystal that really has none."], "caution": "The crystal's structure or ground state is in some doubt; see the notes after the results.", "structure": {"cell": {"a": 9.474, "c": 7.409}, "sites": [["Ca", "3a", 0, 0, 0], ["Cr", "9d", 0.5533, 0, 0], ["B", "3b", 0, 0, 0.5], ["B", "9e", 0.4433, 0, 0.5], ["O", "9e", 0.5897, 0, 0.5], ["O", "9e", 0.8543, 0, 0.5], ["O", "18f", 0.0289, 0.216, 0.1907]], "relaxed_in": "r²SCAN+U (U = 1 eV on Cr)", "starting_structure": "a calculated one from the Alexandria database"}, "values": {"band_gap_eV": 0.33, "gap_type": null, "least_direct_gap_eV": null, "sizes_of_the_largest_moments_within_atomic_spheres_μB": {"Cr": 2.5}}, "ground_state": {"method": "r²SCAN+U", "program": "dft", "energy_above_hull_meV_per_atom": 40, "band_gap_eV": 0.0, "magnetic_order": "ferromagnetic"}, "notes_on_the_results": {"notes": ["By itself the majority spin has a gap of 0.33 eV, and the minority spin one of 4.07.", "The band edges were sought over the whole zone, but the least direct gap wasn't.", "HSE06's state is the lowest that the DFT code found in a search among other orbitals, spin states and valences, in the ground state's cell and magnetic order.", "It lies 1.3 meV per atom below the state that HSE06 reaches without a search, which has no gap.", "So the result hangs on a very small difference in energy.", "Atoms of Cr whose moments are alike in size in r²SCAN+U, at about 2.23 μB, have from 2.07 to 2.51 μB in it.", "Its electrons have less symmetry than the structure, which wasn't relaxed in that state.", "A distortion would probably widen the gap.", "The search can miss a lower state, and doesn't try orders of the charges or orbitals that need a larger cell.", "The gap is from a k-mesh of 100 points, and changes by under 1% on one of 294.", "The remaining notes are on the crystal's structure and ground state.", "The ground state's Fermi level lies about 0.3 eV below a gap of about 2.7 eV, with 1 hole between them for every 20 atoms. A functional without exact exchange, or a high symmetry, can spread out a carrier that the real crystal traps.", "The crystal comes out as a metal with its U, which suits insulators: a U favours moments, and an order of charges or orbitals that would open a gap can be missed."]}, "run_times": {"this_property": ["HSE06 single point (20 atoms, 100 k-points, spin-polarised): 2.9 min on 16 vCPUs (Intel Xeon).", "HSE06 search for a lower state of the electrons (20 atoms, 100 k-points, spin-polarised): 31 min on 16 vCPUs (Intel Xeon).", "HSE06 single point with a search for the band edges (20 atoms, 100 k-points, spin-polarised): 5.3 min on 16 vCPUs (Intel Xeon).", "HSE06 single point with a search for the band edges, on a denser k-mesh (20 atoms, 294 k-points, spin-polarised): 10 min on 16 vCPUs (Intel Xeon).", "Together these used 13 vCPU-hours."]}}